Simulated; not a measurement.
{"film": "amorphous In–Ga–Zn oxide (In:Ga:Zn = 1:1:2)", "defect": "an oxygen vacancy", "series": "Oxygen vacancies in amorphous In–Ga–Zn oxide (In:Ga:Zn = 1:1:2), from site to site", "method": "Plane-wave PAW DFT in our DFT code, at the one k-point (¼, ¼, ¼) and at the film's own fixed lattice. r²SCAN found the structures, with the middle of a smooth cutoff at 330 eV in the searches and then at 540 eV. HSE06, DD-PBE0 and HISS are single points at those structures, at 510 eV. DD-PBE0 has 1/ε∞ = 0.28 of exact exchange, by the film's calculated ε∞, and HISS is a double range-separated hybrid. An even number of electrons was relaxed without spin, and then tested for a lower magnetic state in r²SCAN, but in the hybrids only at saddles with a narrow gap. \"HSE06, relaxed\" is no single point, but has each structure converged again in HSE06. At each charge DFT relaxed starting structures about the site, and for a full shell that stayed there a learned potential proposed more. The lowest form at the site was taken, which needn't be the lowest in the cell. Where hops were searched, it then settled, step by step, into any lower minimum that it reaches with its electrons kept, either over less than 0.2 eV or, if that minimum is no hop away, by a way no higher than its lowest hop. Values are for the settled form unless they say otherwise. A vacancy lies at that O site of the perfect film which is left over when all O are matched to those by the least movement, so it can move while trapped electrons stay on some of the same metals. An ionised one often settles at another site, and its main level then includes that move. Annealing, which wasn't done, would let an ionised one find lower sites and the glass close up further about it, and so raise its levels. A formation energy has the Fermi level at the conduction edge, counts O from ½O₂ and H from ½H₂ at rest, and has Kumagai and Oba's correction for a charge's images. A level (q/q′) is the Fermi level at which those charges tie. Levels are counted from the same method's conduction edge in the perfect cell, with its atoms at rest, so a negative one is in the gap and a positive one in the band. That edge is at Γ, from a 2×2×2 mesh. Electrons that spread over more than a quarter of the atoms are the band's, and give no value. Atoms' shares and charges, lengths and harmonic wavenumbers are r²SCAN's. A free energy adds the ideal gas and three modes for each atom that comes or goes, and no other change in the film's vibrations or edges. To see whether the glass itself had relaxed, each full shell's form was undone, with any missing O put back in the best of up to 25 holes. A form one hop away wasn't, and may include such a gain. It's the end of one of the lowest few hops, and others may end lower. In, Ga and Zn count as bonded to O within 2.65, 2.35 and 2.5 Å, and to H within 2.45, 2.2 and 2.25. A bond to O is broken or made if it passes that by 0.15 Å on both sides. Coordinates are in Å from the O, the vacant site, the H or the middle of two H.", "film's_making": "The film is modelled by 8 cubic, periodic and stoichiometric cells of 162 atoms, with no surface and no hydrogen of their own. A learned potential cooled each from a melt, at 30 K/ps from 1,900 to 700 K, at no pressure. Most compositions were cooled more slowly, but those like this one then tend to crystallise. r²SCAN relaxed the cells to zero pressure, though a cube keeps a shear stress of about 1 GPa, and aged them: it put a vacancy (neutral, and +2) or a proton at each O, or a hydride beside each metal atom, relaxed, undid that and relaxed again, and kept any form that was over 0.04 eV lower with no O–O or metal–metal bond. A wider search can still find lower ones. A sputtered or ALD film isn't made so, and its structure may differ.", "known_errors": "At 34 sites r²SCAN's search was repeated with twice the effort and another seed. Of their 60 forms, 49 kept their energy within 0.05 eV. Seven came out lower, by up to 0.4 eV (about 30% of r²SCAN's gap), and four higher, by up to 0.75. Forms in five compositions were relaxed again in cells eight times as large, in r²SCAN at the lower cutoff and with no new search. Some bare vacancies then gave their electrons to the band, and fell by 0.4 to 1.5 eV (30% of r²SCAN's gap or more), so the small cell can hold forms that a film wouldn't. They were all three neutral ones whose filled level lay within 0.3 eV of the conduction edge, three of 13 from there to 0.7, and seven of nine at +1 within 0.6, but none of 13 deeper forms. With electrons kept at the defect, 39 levels moved by 0.05 eV (root mean square; 4% of that gap), and 81 formation energies by 0.06, but 20 others, in which more than five atoms move over 0.5 Å, by 0.18 (15%). At the same structures, 16 r²SCAN levels differed in VASP by 0.04 eV, and 40 formation energies by 0.07 (root mean squares; 3 and 5% of the gap). From each method's conduction edge, 29 levels lay on average 0.57 eV higher in r²SCAN than in the RPA with G₀W₀'s edge, and 0.40 higher in HSE06 (19 and 14% of G₀W₀'s gap). DD-PBE0's and HISS's differed from the RPA's by 2 and 5% of it (root mean squares), though their gaps are 17% wider. Where the ionised vacancy barely stays at its site, how far it settles depends on the search. ", "lab_check": "We found no measured thermodynamic level or formation energy of this defect in an amorphous film, so those and their trends with composition are unchecked. In crystalline ZnO, each method makes the vacancy deep, with no stable +1 charge, as is observed. Its filled level's depth there was 32% (1.0 eV) less than its absorption peak's energy in HSE06, which misses our bar of 0.8 eV, and 9 to 11% less in DD-PBE0 and HISS. With no bar set, 53 neutral vacancies' filled levels in amorphous InGaZnO₄ were compared with the mean optical depths of states in two sorts of transistor, which were put down to vacancies only by comparison with DFT. On average HSE06's were 17 and 31% too shallow, DD-PBE0's 36 and 13% too deep, and HISS's within 15%. HSE06's gap of amorphous InGaZnO₄ is 21% under measured ones, and DD-PBE0's and HISS's are 8 to 9% over.", "cell": {"atoms": "In18 Ga18 Zn36 O90", "side_Å": 12.73, "film's_density_g/cm³": 5.67}, "site": "cell 4, site 83 (InGa2), an O that was chosen at random, apart from its cell's others, but its defect then led to a lower form of the cell, in which it needn't be a typical one", "that_O_in_the_perfect_film": {"its_metals_(and_how_many_O_each_has)": "Ga at 1.84 Å (4 O), Ga at 1.87 Å (4 O), In at 2.21 Å (6 O)", "Bader_charge_e": -1.32, "electron's_potential_energy_over_the_mean_at_O_eV": -0.21, "atoms_within_3.5_Å_xyz": "O 0.00 0.00 0.00; Ga -1.30 0.88 0.97; Ga 1.16 0.75 -1.27; In 1.65 -1.24 0.78; O 2.32 -0.64 -1.19; Zn -0.88 -2.28 -1.33; O -2.27 -0.57 1.66; O -0.51 2.11 2.09; O 0.40 0.84 -2.89; O 1.89 2.32 -0.68; O 0.83 -2.88 -0.72; O -2.88 -0.06 -1.21; O 0.49 -2.16 2.24; O -2.37 2.17 0.20; O 2.70 0.54 1.73; Ga -1.25 -1.74 2.73; Ga -3.28 -1.19 0.15"}, "cell's_gap_eV": {"r²SCAN": 1.48, "HSE06": 2.61, "DD-PBE0": 3.6, "HISS": 3.55, "HSE06, relaxed": 2.68}, "calculated_static_permittivity_in_the_correction": 11.5, "charges": [{"charge": "+2", "starting_structures": "29, of which 6 went to another place or bonding", "film's_change": {"furthest_move": "Ga by 1.26 Å", "move_over_0.5_Å": "2 Ga, 1 O and 1 Zn", "bonds_broken": "1 Zn–O", "bonds_made": "2 Ga–O"}, "atoms_within_3.5_Å_xyz": "In 1.77 -1.20 0.58; O 2.31 -0.54 -1.37; O -2.27 -0.69 1.61; O 0.24 0.75 -2.85; O 0.57 -2.11 2.04; Ga 1.85 1.04 -2.13; O 0.85 -2.79 -0.81; O 1.90 2.25 -0.73; Ga -2.20 1.10 1.80; Zn -0.90 -2.50 -1.54; O -2.84 -0.05 -1.28; O -0.74 2.09 2.20; O 2.68 0.49 1.66; Ga -1.15 -1.79 2.65; Ga -3.20 -1.24 0.03", "formation_energy_eV": {"r²SCAN": 4.11, "HSE06": 4.49, "DD-PBE0": 5.39, "HISS": 5.69, "HSE06, relaxed": 4.55}, "of_which_the_images'_correction_in_r²SCAN_eV": 0.46, "a_lower_form_one_hop_away": {"hop": "the vacancy moves", "barrier_in_r²SCAN_eV": 0.92, "formation_energy_eV": {"r²SCAN": 2.71, "HSE06": 2.88, "DD-PBE0": 3.74, "HISS": 3.77, "HSE06, relaxed": 2.95}, "notes": ["This site's list of hops leaves it out, as its search keeps only one for each place and each highest saddle.", "As an exception, this one was undone too, in r²SCAN at the lower cutoff, which showed no gain of the film's own of over 0.05 eV."]}}, {"charge": "+1", "starting_structures": "4, of which 1 gave electrons to the conduction band", "trapped_electrons": {"of_the_highest_filled_level": "Ga with 3 O has 24% (and gains 0.39 e), In with 5 O has 12% (and gains 0.22 e)", "closest_of_those_metals": "Ga–In at 2.85 Å, against 2.89 in the perfect film"}, "film's_change": {"furthest_move": "Ga by 1.22 Å", "move_over_0.5_Å": "1 Ga", "bonds_made": "1 Ga–O"}, "trapped_electrons'_Kohn–Sham_level_eV": {"r²SCAN": -0.34, "HSE06": -0.78, "DD-PBE0": -1.62, "HISS": -1.24, "HSE06, relaxed": -0.92}, "formation_energy_eV": {"r²SCAN": 4.52, "HSE06": 4.67, "DD-PBE0": 5.14, "HISS": 5.44, "HSE06, relaxed": 4.7}, "of_which_the_images'_correction_in_r²SCAN_eV": 0.14}, {"charge": "0", "starting_structures": "34, of which 2 gave electrons to the conduction band", "trapped_electrons": {"of_the_highest_filled_level": "Ga with 3 O has 17% (and gains 0.65 e), Ga with 3 O has 14% (and gains 0.56 e)", "closest_of_those_metals": "Ga–Ga at 2.56 Å, against 3.33 in the perfect film"}, "film's_change": {"furthest_move": "Zn by 0.60 Å", "move_over_0.5_Å": "1 Zn", "bonds_broken": "1 Zn–O", "bonds_made": "1 Zn–O"}, "atoms_within_3.5_Å_xyz": "Ga -1.03 0.92 0.70; Ga 0.87 0.81 -1.00; In 1.74 -1.30 0.80; O 2.15 -0.53 -1.09; O -2.02 -0.53 1.48; O 0.32 0.86 -2.75; O -0.50 2.13 2.04; O 1.87 2.35 -0.64; O 0.79 -2.88 -0.72; Zn -0.93 -2.56 -1.48; O -2.83 -0.06 -1.28; O 0.55 -2.12 2.24; O -2.44 2.12 0.22; O 2.69 0.53 1.74; Ga -3.17 -1.18 0.11; Ga -1.20 -1.67 2.71", "trapped_electrons'_Kohn–Sham_level_eV": {"r²SCAN": -1.35, "HSE06": -2.12, "DD-PBE0": -3.04, "HISS": -2.81, "HSE06, relaxed": -2.14}, "formation_energy_eV": {"r²SCAN": 4.04, "HSE06": 3.87, "DD-PBE0": 3.93, "HISS": 4.26, "HSE06, relaxed": 3.87}}], "level_(+2/0)_from_the_conduction_edge_eV": {"r²SCAN": -0.04, "HSE06": -0.31, "DD-PBE0": -0.73, "HISS": -0.72, "HSE06, relaxed": -0.34}, "that_level_with_the_lower_forms_one_hop_away_eV": {"r²SCAN": 0.66, "HSE06": 0.5, "DD-PBE0": 0.1, "HISS": 0.24, "HSE06, relaxed": 0.46}, "stable_charge_at_the_conduction_edge,_before_any_hop": {"r²SCAN": "0", "HSE06": "0", "DD-PBE0": "0", "HISS": "0", "HSE06, relaxed": "0"}, "those_methods_agree_on_it": true, "levels_with_every_charge_at_the_chosen_site_eV": {"(+2/+1)": {"r²SCAN": 0.4, "HSE06": 0.17, "DD-PBE0": -0.25, "HISS": -0.26, "HSE06, relaxed": 0.15}, "(+1/0)": {"r²SCAN": -0.48, "HSE06": -0.8, "DD-PBE0": -1.21, "HISS": -1.18, "HSE06, relaxed": -0.83}}, "correlation_energy_U_there,_the_second_electron's_level_less_the_first's_eV": {"r²SCAN": -0.88, "HSE06": -0.97, "DD-PBE0": -0.96, "HISS": -0.92, "HSE06, relaxed": -0.98}, "notes": ["Adding this defect and undoing it lowered the cell by 0.68 eV in r²SCAN, so the search began again from the lower cell, in which the chosen O may have moved, and all values are counted from that.", "At charge +1, in r²SCAN, the highest filled level lies over the conduction edge or within 0.6 eV of it, so in a larger cell the band may take its electrons.", "In r²SCAN, HSE06, DD-PBE0, HISS and relaxed HSE06, the other charge is the stable one after that hop."], "note_on_the_runs": "A run of rough relaxations has up to four, with the time of all and the steps of the longest.", "run_times": ["rough r²SCAN relaxations of a search, in our DFT code, 113 runs (161 to 162 atoms): 31 to 752 s each on 8 vCPUs (AMD EPYC).", "relaxations with a learned potential, and not DFT, 6 runs (161 atoms): 5 to 7 s each on one shared H100.", "r²SCAN relaxation and single point, in our DFT code, 6 runs (161 to 162 atoms): 202 to 456 s each on 8 vCPUs (AMD EPYC, Intel Xeon).", "single points in HSE06, DD-PBE0, HISS, with the search for lower states, in our DFT code, 3 runs (161 to 162 atoms): 35 to 47 s each on one H200.", "HSE06 relaxation and single point, in our DFT code, 3 runs (161 to 162 atoms): 18 to 27 s each on one H200.", "rough r²SCAN relaxations of a search, in our DFT code, 16 runs (161 to 162 atoms): 155 to 986 s each on 4 vCPUs (AMD EPYC).", "single points in HSE06, DD-PBE0, HISS, with the search for lower states, in our DFT code (161 atoms): 3,920 s on 16 vCPUs (AMD EPYC).", "HSE06 relaxation and single point, in our DFT code (161 atoms): 2,370 s on 16 vCPUs (Intel Xeon).", "the molecule O₂ in each method, in our DFT code (2 atoms): 54 s on one H200.", "r²SCAN force constants by finite differences, in our DFT code (162 atoms): 254 s on 8 vCPUs (AMD EPYC).", "r²SCAN saddle search and single point, in our DFT code (161 atoms): 360 s on 8 vCPUs (AMD EPYC).", "single points in HSE06, DD-PBE0, HISS, with the search for lower states, in our DFT code (161 atoms): 50 s on one H100.", "HSE06 relaxation and single point, in our DFT code (161 atoms): 22 s on one H100.", "rough r²SCAN relaxations of a search, in our DFT code (162 atoms): 8 s on one H200.", "single points in r²SCAN, HSE06, DD-PBE0, HISS, with the search for lower states, in our DFT code (162 atoms): 110 s on one H200.", "single points in HSE06, with the search for lower states, in our DFT code (162 atoms): 33 s on one H200.", "r²SCAN relaxation and single point, in our DFT code (162 atoms): 12 s on one H200."]}